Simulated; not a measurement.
{"formula": "CsRb2IrF6", "space_group": "Pmmn", "property": "orbital make-up of the electronic states", "method": {"name": "r²SCAN, with Löwdin's projections of the states", "program": "our DFT code", "known_error": "In our tests on 61 crystals, our DFT code and VASP agreed within 0.05 eV on a centre and 1 point on a share nine times in ten, but another choice of orbitals often changes a share by 10 to 60% of itself, and typically moves a centre by 0.1 eV, or by 0.3 for an early metal's d and 0.7 for a metal's p."}, "notes": ["Our DFT code projects the states on free atoms' orbitals, made orthogonal by Löwdin's method, and our own script averages over energy, so counts and shares are approximate.", "A shell's centre is the mean energy of the middle 80% of its filled states, over all its element's atoms, and its marks are the means around their 10% and 90% points. Its count includes its share of the bonds, so a formally empty shell has one too.", "What a shell has below the lowest energy that is counted, as in the 2s bands of N, O and F, is left out, so its count can be short.", "Energies are from the valence-band top, and states are counted down to −12 eV, or −17 for Cs 5p and Rb 4p. A shell may have gaps between its marks, so its centre is a mean and needn't be a level. Weight in a distant band can pull a mark far out, and the centre too.", "The shares of the highest filled and the lowest empty state are means over any states that are degenerate with them. Those within 0.3 eV can differ, since a flatter band nearby can outweigh that state.", "The rest of the states lies in shells that aren't named, such as most elements' outer s, or in no orbital, as between the atoms. At the lowest empty state it is so large that the named shells are a poor description. Most metals' empty p shells aren't projected on, so their neighbours' counts and shares take in part of that weight.", "The empty d shell of Cs isn't projected on, so the other atoms' shares take in part of that weight.", "These states are calculated without spin–orbit coupling, which would split Cs 5p, Ir 5d and Rb 4p.", "The remaining notes are on the crystal's structure and ground state.", "In our tests on compounds of Rh, Ir, Pd, Pt or Au with oxygen or a halogen, the gap in r²SCAN was typically 30 to 50% narrower than HSE06's, which may itself be too wide.", "With spin–orbit coupling a gap in r²SCAN is usually too narrow, so it needn't be nearer the real one than the gap without."], "values": {"filled_shells": {"Cs 5p": {"electrons_per_atom": 5.9, "centre_eV": -8.21, "lower_mark_eV": -8.4, "upper_mark_eV": -6.4}, "Rb 4p": {"electrons_per_atom": 6.0, "centre_eV": -10.67, "lower_mark_eV": -10.8, "upper_mark_eV": -10.5}, "Ir 5d": {"electrons_per_atom": 7.0, "centre_eV": -1.78, "lower_mark_eV": -6.3, "upper_mark_eV": 0.0}, "F 2p": {"electrons_per_atom": 5.7, "centre_eV": -4.78, "lower_mark_eV": -6.4, "upper_mark_eV": -3.6}}, "shares_within_0.3_eV_of_the_valence_band_top_percent": {"Ir 5d": 77, "F 2p": 22, "the rest": 1}, "shares_within_0.3_eV_of_the_conduction_band_bottom_percent": {"Ir 5d": 62, "F 2p": 22, "the rest": 16}, "shares_of_the_highest_filled_state_percent": {"Ir 5d": 76, "F 2p": 23, "the rest": 1}, "shares_of_the_lowest_empty_state_percent": {"the rest": 99}}, "structure": {"origin_choice": 2, "cell": {"a": 6.028, "b": 9.223, "c": 7.759}, "sites": [["Cs", "2a", 0.25, 0.25, 0.1657], ["Rb", "4e", 0.25, 0.0394, 0.6652], ["Ir", "2b", 0.25, 0.75, 0.3251], ["F", "4e", 0.25, 0.5312, 0.3223], ["F", "4f", 0.5129, 0.25, 0.8574], ["F", "4f", 0.519, 0.25, 0.485]], "relaxed_in": "r²SCAN", "starting_structure": "a calculated one from the Alexandria database"}, "ground_state": {"method": "r²SCAN", "program": "our DFT code", "energy_above_hull_meV_per_atom": 34, "magnetic_order": "none"}, "notes_on_the_results": {"notes": ["The highest energy at which Cs 5p holds most of the states is −8.20 eV, and the next band begins 1.45 eV above that. The highest energy at which Rb 4p holds most of the states is −10.50 eV, and the next band begins 2.00 eV above that."]}, "run_times": {"this_property": ["Our DFT code, r²SCAN single point with density of states (20 atoms, 48 k-points, 378-point k-mesh for the density of states): 43 s on 16 vCPUs (Intel Xeon)."]}}